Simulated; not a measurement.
{"formula": "VOF2", "space_group": "P1", "property": "relaxed structure and formation energy", "method": {"name": "r²SCAN+U (U = 1 eV on V)", "program": "dft", "known_error": "On oxides and halides with a U in our tests, it missed measured formation enthalpies by 0.03 eV per atom and volumes by 1% on average. Its competing phases and elements may have used any of our builds. Put on one zero, their energies agreed within 0.13 meV per atom in nine of ten, but about one magnetic run in fifty ended in another state."}, "notes": ["DFT took every step of the relaxation. No distortion of lower symmetry was looked for, except any that an order of spins or orbitals brings, so the crystal may be unstable against one.", "The hull is built from a list of measured and predicted phases of these elements, in the same method. Most of those were relaxed by a learned potential and then loosely by DFT, which in a few left the potential's cell as it was.", "The energies of the metals with a U, and of O₂, F₂ and Cl₂, each have a shift that is fitted to measured formation enthalpies.", "In our tests on fluorides of Cr and Co, the method favoured the metal's higher valence by about 0.2 eV per metal atom, which bears on the energy above the hull.", "A label such as V1 counts that element's sites, in the structure's order.", "The formation energy is relative to V's fitted energy, O₂'s fitted energy and F₂'s fitted energy.", "Its gap is called direct or indirect in the zone of the magnetic cell, which is twice as large as the crystal's primitive cell and folds its bands.", "In our tests on five chlorides and bromides, the gap in r²SCAN with a U was up to 1.5 eV too narrow. We have tested no fluoride, whose gap may be several eV too narrow.", "r²SCAN+U can choose the wrong magnetic order, or give one to a crystal that really has none."], "caution": "Some of these results are doubtful; see the notes after them.", "structure": {"cell": {"a": 5.173, "b": 5.287, "c": 12.576, "alpha": 91.87, "beta": 90.51, "gamma": 119.35}, "sites": [["V", "1a", 0, 0, 0], ["V", "1a", 0.0123, 0.0274, 0.5049], ["V", "1a", 0.3142, 0.64, 0.1628], ["V", "1a", 0.3343, 0.6949, 0.6713], ["V", "1a", 0.6712, 0.2943, 0.3378], ["V", "1a", 0.6867, 0.3597, 0.8374], ["O", "1a", 0.1041, 0.3508, 0.0868], ["O", "1a", 0.2215, 0.3089, 0.5821], ["O", "1a", 0.4175, 0.9842, 0.7452], ["O", "1a", 0.5798, 0.0277, 0.2501], ["O", "1a", 0.7932, 0.1897, 0.4406], ["O", "1a", 0.8955, 0.6512, 0.9122], ["F", "1a", 0.0628, 0.5369, 0.2858], ["F", "1a", 0.1272, 0.8649, 0.1166], ["F", "1a", 0.206, 0.8005, 0.5443], ["F", "1a", 0.2759, 0.1557, 0.3824], ["F", "1a", 0.3915, 0.1747, 0.9457], ["F", "1a", 0.4336, 0.4978, 0.7793], ["F", "1a", 0.5544, 0.5045, 0.2256], ["F", "1a", 0.6088, 0.8227, 0.0535], ["F", "1a", 0.719, 0.8264, 0.6116], ["F", "1a", 0.7574, 0.6687, 0.4148], ["F", "1a", 0.8712, 0.1348, 0.8815], ["F", "1a", 0.9219, 0.4688, 0.7115]], "relaxed_in": "r²SCAN+U (U = 1 eV on V)", "before_relaxation": {"source": "a calculated one from the Materials Project", "space_group": "P1", "cell": {"a": 5.15, "b": 5.261, "c": 12.5, "alpha": 92.04, "beta": 90.56, "gamma": 119.1}, "sites": [["V", "1a", 0, 0, 0], ["V", "1a", 0.0067, 0.0321, 0.5049], ["V", "1a", 0.3162, 0.6415, 0.1636], ["V", "1a", 0.3316, 0.6956, 0.6711], ["V", "1a", 0.6701, 0.2953, 0.3366], ["V", "1a", 0.6839, 0.3591, 0.8372], ["O", "1a", 0.103, 0.3448, 0.0857], ["O", "1a", 0.2275, 0.3089, 0.5859], ["O", "1a", 0.417, 0.9927, 0.7452], ["O", "1a", 0.5795, 0.018, 0.2504], ["O", "1a", 0.8034, 0.1876, 0.4439], ["O", "1a", 0.8983, 0.6573, 0.9142], ["F", "1a", 0.0698, 0.5332, 0.288], ["F", "1a", 0.1229, 0.8622, 0.1181], ["F", "1a", 0.2045, 0.7995, 0.5426], ["F", "1a", 0.2695, 0.1455, 0.3837], ["F", "1a", 0.3941, 0.1751, 0.9482], ["F", "1a", 0.4299, 0.5053, 0.7832], ["F", "1a", 0.5597, 0.4985, 0.2243], ["F", "1a", 0.6071, 0.8218, 0.0519], ["F", "1a", 0.7223, 0.8289, 0.613], ["F", "1a", 0.7504, 0.6612, 0.417], ["F", "1a", 0.8757, 0.1372, 0.8805], ["F", "1a", 0.9184, 0.4745, 0.7101]]}}, "values": {"formation_energy_eV_per_atom": -2.847, "energy_above_hull_meV_per_atom": 33, "band_gap_eV": 1.44, "gap_is_direct": false, "least_direct_gap_eV": 1.58, "density_g_per_cm3": 3.49, "volume_Å3_per_atom": 12.48, "magnetic_order": "antiferromagnetic", "kind_of_order_is_decided_in_this_method": false, "net_moment_μB_per_formula_unit": 0.0, "dimensions_of_bonding": 3, "is_polar": true, "nearest_neighbours_Å": {"V–O": 1.62, "V–F": 1.89}, "neighbours": {"V1": "4 F (1 at 1.90, 2 at 1.91 and 1 at 1.92 Å) and 2 O at 1.95 Å [VF₄O₂ octahedron]", "V2": "2 O at 1.62 and 1.91 Å and 4 F (1 at 1.94, 2 at 1.97 and 1 at 2.00 Å) [VO₂F₄ octahedron, uneven bonds, angles 82 to 96°]", "V3, V4 and V6": "2 O (1 at 1.63 to 1.64 and 1 at 2.08 to 2.11 Å) and 4 F at 1.89 to 1.96 Å [VO₂F₄ octahedron, uneven bonds, angles 81 to 98°]", "V5": "2 O at 1.63 and 1.66 Å (102° apart) and 4 F at 1.90 to 2.08 Å [VO₂F₄ octahedron, uneven bonds, angles 77 to 102°]", "O1, O2, O3, O4, O5 and O6": "2 V (1 at 1.62 to 1.66 and 1 at 1.91 to 2.11 Å) (154 to 159° apart)", "F1, F2, F3, F4, F5, F6, F7, F8, F9, F10, F11 and F12": "2 V at 1.89 to 2.08 Å (139 to 156° apart)"}, "shortest_distances_of_other_pairs_Å": {"V–V": 3.48}, "lowest_mixture_of_other_formulas": [{"formula": "V4O5F7", "space_group": "P1", "share_of_atoms": 0.5, "formation_energy_eV_per_atom": -2.772, "structure_is_from": "the Materials Project"}, {"formula": "V4O3F9", "space_group": "P1", "share_of_atoms": 0.5, "formation_energy_eV_per_atom": -2.96, "structure_is_from": "the Materials Project"}], "energy_above_that_mixture_meV_per_atom": 19}, "measured": ["Measured on VOF2 (phase not stated): density 3.396 g/cm³ (293 K, pycnometry)."], "notes_on_the_results": {"notes": ["Through its 2 O and 4 F, each V shares corners with 6 V (V–O/F–V 139 to 159°).", "Started from a learned potential's guess instead, DFT ends with 18 of the 24 atoms over 0.15 Å from the places that are given, by up to 0.76 Å for O, in a cell that is strained by up to 5%. That is 11 meV lower for all 24 atoms together, though on another k-mesh.", "The crystal lies 33 meV per atom above another structure of this formula, one from our own calculations in space group Cc. That structure has a formation energy of −2.880 eV per atom and 12.3 Å³ per atom, and is listed with 8 atoms in its primitive cell. On its own mesh of k-points, that structure's gap is 1.3 eV in r²SCAN+U (a full calculation may find another magnetic order, and a gap that differs by about 1 eV).", "The magnetic order is undecided, since the lowest states are too close to rank with confidence.", "Occupations of the d shells' natural orbitals, out of 1 for each spin, with U = 1 eV on V: V1, majority 0.92, 0.91, 0.22 × 2, 0.13 and minority 0.21, 0.19, 0.10, 0.08 × 2; V2, majority 0.93, 0.35, 0.29, 0.28, 0.20 and minority 0.31, 0.22 × 2, 0.20, 0.08; V3, majority 0.98, 0.36, 0.34, 0.30, 0.19 and minority 0.29, 0.19, 0.18 × 2, 0.08; V4, majority 0.98, 0.35, 0.29, 0.28, 0.19 and minority 0.30, 0.21 × 2, 0.19, 0.08. Other sites are left out.", "The electrons with a U may settle in several states, and this is the lowest that a search found in this cell."]}, "run_times": {"relaxation_and_ground_state": ["The learned potential PET-OMat, first guess at the structure, which DFT may not use (24 atoms): 18 s on 4 vCPUs (AMD EPYC).", "r²SCAN+U single point, 123 runs (spin-polarised): from 6 s (24 atoms, 24 k-points, light settings) to 5.5 min (48 atoms, 96 k-points) on 16 vCPUs, summing to 85 min.", "r²SCAN+U single point, 2 runs (24 atoms, 24 k-points, light settings): 17 to 30 s each on 4 vCPUs (Intel Xeon).", "r²SCAN+U search for the lowest filling of the orbitals, 2 runs (24 atoms, spin-polarised, light settings): 9.8 min (12 k-points) and 10 min (9 k-points) on 4 vCPUs (Intel Xeon).", "r²SCAN+U search for the lowest filling of the orbitals, 2 runs (48 atoms, spin-polarised, light settings): 17 s (6 k-points) and 64 s (9 k-points) on 16 vCPUs.", "r²SCAN+U relaxation, 15 runs (spin-polarised): from 31 s (24 atoms, 40 k-points, 8 steps) to 5.2 min (48 atoms, 20 k-points, 9 steps) on 16 vCPUs, summing to 24 min.", "r²SCAN+U single point with band energies, 2 runs (48 atoms, 84 k-points, spin-polarised): 3.0 min (bands at 81 k-points) and 3.2 min (bands at 59 k-points) on 16 vCPUs (Intel Xeon).", "Together these used 33 vCPU-hours."]}}